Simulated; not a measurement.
{"step": "the O vacancy + H₂ → 2 H on its cations", "site": "a vacancy of O", "place": "0.1 Å into the amorphous Al₂O₃ from interface 1, the upper cation-terminated (001) face of InP under Al₂O₃", "stack": "Al₂O₃ on In-terminated InP(001)", "series": ["the reactions of one O vacancy (at O107, a vacancy of O) in a stack of Al₂O₃ on In-terminated InP(001), by the reagent"], "model": "The clean cell has 262 atoms and is 11.8 × 11.8 Å in the plane. It repeats 19 Å of InP and 13 Å of amorphous Al₂O₃, with no vacuum. The cell is a periodic stack of 19 Å of InP(001), at its own r²SCAN lattice in the plane, and 13 Å of amorphous Al₂O₃, of about 3.2 g/cm³. The channel's two faces have 34 In–O and 2 In–H bonds. The film has just enough oxygen to close every shell. The learned potentials NEP89 and PET-MAD melted the film and cooled it over about 140 ps, with restraints that kept the faces' chosen bonds, the layers and a small dipole, and kept it from crystallising. It was chosen from several such quenches for a clean gap and a weak field in the channel, in r²SCAN, as Al₂O₃ on cation-terminated In₀.₅Ga₀.₅As(001), whose elements were then changed. r²SCAN made and undid 12 defects in it, to let it settle, and relaxed its atoms and its period. A real interface has many local structures, and this is only one model. The disorder of so small a cell leaves a built-in field of about 0.5 V/nm in the film, in HSE06, which shifts its levels with depth.", "method": "Plane-wave PAW DFT in our DFT code, with waves that fade out about a cutoff of 510 eV and end at 561, the one k-point (¼, ¼, ¼) and 0.01 eV of Gaussian smearing. A model of springs sketched routes for this step, with its possible partners and the sides from which they meet. A learned potential followed those, and proposed 4 routes. The meta-GGA r²SCAN took a single point at each one's top, and relaxed the ends of each, with all atoms free in a fixed lattice. It ran a climbing-image nudged elastic band of five inner images on 3 of them, and the one with about the lowest top is given, with a preference for the named bonds and for low ends. The screened hybrid HSE06 then relaxed that route's ends and band again. The values in the double range-separated hybrid HISS are single points on HSE06's structures. The values in r²SCAN+rVV10 and the GGA RPBE are single points on r²SCAN's structures. The periodic images of each stage's fitted dipole are removed by this study's own model of layered dielectrics. Every functional's start, top and end were solved with a search for lower electronic states. This is one step at one site of one model, and another mechanism can be lower. The energies have no vibrations, tunnelling or temperature.", "known_errors": "Against 10 measured activation energies of H₂'s reaction with dangling bonds and of the H's loss, with zero-point terms, HSE06 was 0.35 eV off on average (16% of their size). That missed our marks, but beat predicting no change between like cases. The others' mean misses were: HISS 0.36 eV (17%), r²SCAN 0.39 eV (18%). At the Si and Ge of a channel, its barriers counted from H₂ in the gas were on average 0.33 eV too low (21%), and its energies to free an H atom 0.48 eV too high (18%). Some of the measured barriers count from H₂ dissolved in the oxide, which could move that first error by 0.1 eV (6%) either way. Those are all in Si, SiGe, SiC or SiO₂, and no other material's, passivant's or step's energy was checked. In 162 cases drawn at random, a wider search from another seed found a top over 0.1 eV lower in r²SCAN for 11, by up to 1.05 eV (65% of its barrier). In 124 cases, VASP's r²SCAN barrier on the same structures differed by 0.01 eV on average (0.9%). A site alone was relaxed once from the clean stack's structure, with no search for lower forms. ", "notes": ["In r²SCAN another route's end, with the products placed otherwise, lies 0.06 eV under this one's, so the barrier from there is that much higher.", "The two paths differ in whether In97–O112 and P94–In97 change, so some of the functionals' spread may come from that."], "conventions": "The reaction energy is the end's less the start's. Each is this route's own local minimum, with the reactants or the products side by side, and their lowest form can lie well under it. Atoms keep their numbers in the clean stack, but for added ones and the site's own H, which follow those, and z runs across the layers. Each near atom is given in one periodic image, so a bond may cross the cell's edge. An IAO charge is an atom's charge in our DFT code's intrinsic atomic orbitals.", "bonds_in_HSE06": {"broken": ["In97–In98", "In97–O112", "H263–H264"], "formed": ["P94–In97", "In97–H264", "In98–H263", "In98–H264", "O112–Al143", "Al145–H263"]}, "barrier_eV": {"HSE06": 0.98, "HISS": 1.03, "r²SCAN": 0.9, "r²SCAN+rVV10": 0.91, "RPBE": 0.95}, "reverse_barrier_eV": {"HSE06": 1.09, "HISS": 1.27, "r²SCAN": 1.03, "r²SCAN+rVV10": 1.01, "RPBE": 0.94}, "reaction_energy_eV": {"HSE06": -0.1, "HISS": -0.24, "r²SCAN": -0.12, "r²SCAN+rVV10": -0.1, "RPBE": 0.01}, "eV over the neutral site alone and H₂ in the gas": {"start": {"HSE06": 0.77, "HISS": 0.73, "r²SCAN": 0.74, "r²SCAN+rVV10": 0.63, "RPBE": 1.16}, "top": {"HSE06": 1.76, "HISS": 1.75, "r²SCAN": 1.64, "r²SCAN+rVV10": 1.54, "RPBE": 2.11}, "end": {"HSE06": 0.67, "HISS": 0.49, "r²SCAN": 0.62, "r²SCAN+rVV10": 0.53, "RPBE": 1.17}}, "agreement_of_the_functionals": {"spread_of_the_barrier": "0.13 eV, or 13% of HSE06's barrier", "all_give_the_reaction_energy_one_sign": false}, "paths": {"HSE06": {"distance_along_it_angstrom": [0.0, 0.08, 1.31, 2.45, 3.54, 4.77, 5.8], "uncorrected_energy_eV": [0.0, 0.0, 0.28, 0.98, 0.15, -0.08, -0.12], "lengths_angstrom": {"P94–In97": [3.55, 3.54, 3.43, 3.33, 3.23, 3.13, 2.64], "In97–In98": [3.06, 3.06, 3.01, 3.27, 3.66, 3.68, 3.65], "In97–O112": [2.24, 2.24, 2.24, 2.23, 2.26, 2.32, 3.15], "In97–H264": [2.93, 2.92, 2.51, 2.04, 1.82, 1.8, 1.82], "In98–H263": [3.59, 3.59, 3.27, 2.84, 2.72, 2.08, 2.05], "In98–H264": [2.96, 2.96, 2.6, 2.1, 1.89, 1.96, 1.97], "O112–Al143": [2.76, 2.76, 2.77, 2.78, 2.76, 2.61, 2.07], "Al145–H263": [2.2, 2.19, 1.96, 1.65, 1.58, 1.57, 1.58], "H263–H264": [0.76, 0.76, 0.78, 1.11, 2.0, 2.03, 2.05]}}, "r²SCAN": {"distance_along_it_angstrom": [0.0, 0.79, 1.76, 2.57, 3.52, 4.34, 5.1], "uncorrected_energy_eV": [0.0, 0.06, 0.43, 0.9, 0.2, -0.07, -0.13], "lengths_angstrom": {"In97–In98": [3.04, 3.01, 3.02, 3.26, 3.62, 3.67, 3.65], "In97–H264": [2.91, 2.74, 2.4, 2.04, 1.83, 1.8, 1.8], "In98–H263": [3.57, 3.48, 3.11, 2.85, 2.8, 2.27, 2.06], "In98–H264": [2.94, 2.79, 2.44, 2.08, 1.89, 1.91, 1.95], "O112–Al143": [2.68, 2.71, 2.69, 2.71, 2.7, 2.59, 2.19], "Al145–H263": [2.18, 2.07, 1.87, 1.64, 1.58, 1.58, 1.58], "H263–H264": [0.76, 0.76, 0.8, 1.12, 1.96, 2.1, 2.08]}}}, "hydrogen's_vibrations_in_r²SCAN": {"moving_atoms_with_all_others_held": ["H263", "H264"], "harmonic_modes_per_cm": {"start": [387, 411, 488, 693, 756, 4118], "top": ["788i", 649, 878, 1027, 1079, 1653], "end": [394, 631, 733, 892, 1613, 2013], "H₂ in the gas": [4437]}, "zero_point_energy_to_add_eV": {"barrier": {"H": -0.097, "D": -0.069}, "top_over_H₂_in_the_gas": {"H": 0.05, "D": 0.04}, "reverse_barrier": {"H": -0.061, "D": -0.043}, "reaction_energy": {"H": -0.036, "D": -0.025}}}, "rates": {"about": "Estimates as (kT/h) exp(−barrier/kT), with any zero-point term above, and with no entropy or tunnelling. They are for atoms that already lie as at that end, so the supply of a reactant isn't in them. A barrier under 0.15 eV has none, nor has a path with no top between its ends, or an end that is held or that lies over a dip. The isotope ratio is from the harmonic partition functions of the modes above. An error of 0.1 eV is a factor of 18 at 125 °C, and of 6 at 400 °C.", "forward at 125 °C": {"log10_per_second": {"HSE06": 1.7, "HISS": 1.1, "r²SCAN": 2.8, "r²SCAN+rVV10": 2.6, "RPBE": 2.1}, "spread_in_decades": 1.7, "rate_over_that_with_D_for_every_moving_H": 3.4}, "forward at 400 °C": {"log10_per_second": {"HSE06": 6.5, "HISS": 6.2, "r²SCAN": 7.1, "r²SCAN+rVV10": 7.1, "RPBE": 6.8}, "spread_in_decades": 0.9, "rate_over_that_with_D_for_every_moving_H": 2.5}, "reverse at 125 °C": {"log10_per_second": {"HSE06": -0.1, "HISS": -2.4, "r²SCAN": 0.7, "r²SCAN+rVV10": 0.9, "RPBE": 1.8}, "spread_in_decades": 4.2, "rate_over_that_with_D_for_every_moving_H": 2.0}, "reverse at 400 °C": {"log10_per_second": {"HSE06": 5.4, "HISS": 4.1, "r²SCAN": 5.9, "r²SCAN+rVV10": 6.0, "RPBE": 6.6}, "spread_in_decades": 2.5, "rate_over_that_with_D_for_every_moving_H": 1.7}}, "electrons_in_HSE06": {"gap of InP, eV": 1.32, "start": {"iao_charges": {"H263": 0.06, "H264": 0.0, "Al145": 1.17, "In97": 0.7, "In98": 0.45}, "localised orbitals over the valence edge of InP": [{"eV": 2.34, "spin": "both", "filling": 0.0, "largest_shares": {"In97": 0.11, "In98": 0.07, "Al145": 0.05, "P89": 0.04}}]}, "top": {"iao_charges": {"H263": -0.17, "H264": 0.01, "Al145": 1.2, "In97": 0.71, "In98": 0.57}, "localised orbitals over the valence edge of InP": [{"eV": -0.22, "spin": "both", "filling": 1.0, "largest_shares": {"H263": 0.11, "H264": 0.09, "P90": 0.06, "P91": 0.05}}]}, "end": {"iao_charges": {"H263": -0.26, "H264": -0.2, "Al145": 1.2, "In97": 0.73, "In98": 0.72}}}, "ends_in_HSE06": {"start": [{"atom": "H263", "bonds_angstrom": {"H264": 0.757}}, {"atom": "H264", "bonds_angstrom": {"H263": 0.757}}, {"atom": "Al145", "bonds_angstrom": {"O231": 1.736, "O134": 1.748, "O111": 1.774}, "bond_angles_degrees": [100.6, 110.3, 117.5]}, {"atom": "In97", "bonds_angstrom": {"O109": 2.089, "O112": 2.237, "P91": 2.636, "In98": 3.058}, "bond_angles_degrees": [79.8, 97.0, 100.6, 104.7, 128.8, 130.9]}, {"atom": "In98", "bonds_angstrom": {"O110": 2.092, "P90": 2.487, "P89": 2.622, "In97": 3.058}, "bond_angles_degrees": [92.8, 99.6, 110.6, 114.4, 114.6, 120.5]}], "end": [{"atom": "H263", "bonds_angstrom": {"Al145": 1.58, "In98": 2.045}, "bond_angles_degrees": [133.7]}, {"atom": "H264", "bonds_angstrom": {"In97": 1.816, "In98": 1.966}, "bond_angles_degrees": [149.2]}, {"atom": "Al145", "bonds_angstrom": {"H263": 1.58, "O231": 1.749, "O134": 1.754, "O111": 1.765}, "bond_angles_degrees": [99.6, 103.1, 104.0, 114.9, 115.6, 119.0]}, {"atom": "In97", "bonds_angstrom": {"H264": 1.816, "O109": 2.069, "P91": 2.577, "P94": 2.636}, "bond_angles_degrees": [78.9, 100.4, 100.8, 106.8, 123.1, 139.6]}, {"atom": "In98", "bonds_angstrom": {"H264": 1.966, "H263": 2.045, "O110": 2.078, "P90": 2.497, "P89": 2.55}}]}, "near_atoms_in_HSE06_angstrom": {"start": {"H264": [-1.28, 0.79, -0.29], "H263": [-1.79, 1.18, 0.09], "In97": [-0.08, -1.86, 0.1], "In98": [1.64, 0.53, -0.73], "Al145": [-0.24, 1.05, 1.64], "O134": [1.23, 0.97, 2.57], "O109": [-1.46, -2.07, 1.66], "P89": [0.37, 2.36, -2.13], "O231": [-1.71, 0.52, 2.41], "P94": [-2.69, -0.59, -1.94], "O111": [-0.65, 2.74, 1.29], "O110": [3.1, 1.29, 0.55], "O113": [3.05, -1.3, 1.18], "Al210": [3.11, 0.26, 2.15], "In81": [-1.4, 0.96, -3.46], "Al188": [-1.74, -1.16, 3.25], "O112": [1.39, -3.45, 0.64], "In99": [-0.75, 3.91, -0.56], "P91": [0.05, -3.16, -2.19], "H114": [-3.57, 1.9, 0.55], "O200": [-0.06, -1.05, 3.98], "P90": [3.32, -0.64, -2.15], "In102": [-4.31, 0.83, -0.62], "In82": [1.7, -1.9, -3.66], "Al246": [-3.05, -3.07, 1.74], "Al252": [1.74, 2.1, 3.97], "Al202": [-0.88, 3.59, 2.82], "Al147": [-2.88, 1.31, 3.54], "O162": [-1.93, -4.51, 1.41], "O171": [0.8, 3.68, 3.52], "O155": [-2.25, 2.97, 3.77], "Al143": [-0.43, -5.4, 1.34]}, "top, those over 0.1 Å from the start": {"H264": [0.0, 0.0, 0.0], "H263": [-0.78, 0.77, 0.12], "In97": [-0.13, -2.03, -0.06], "In98": [1.85, 0.43, -0.91], "Al145": [-0.44, 1.21, 1.67], "O134": [1.11, 1.03, 2.48], "O109": [-1.49, -2.0, 1.56], "O231": [-1.82, 0.58, 2.5], "P94": [-2.55, -0.62, -1.86], "O111": [-0.82, 2.89, 1.36], "In81": [-1.3, 0.93, -3.43], "P91": [0.15, -3.33, -2.28], "P90": [3.51, -0.76, -2.26], "In102": [-4.14, 0.82, -0.54], "In82": [1.77, -1.98, -3.69], "Al202": [-0.97, 3.7, 2.91], "Al147": [-2.94, 1.37, 3.64], "O155": [-2.33, 3.04, 3.84]}, "end, those over 0.1 Å from the start": {"H264": [0.62, -0.93, -0.99], "H263": [0.1, 0.54, 0.35], "In97": [-0.9, -1.82, -0.54], "In98": [1.71, 0.7, -0.9], "Al145": [-0.26, 1.15, 1.76], "O134": [1.23, 1.0, 2.68], "O109": [-1.62, -1.91, 1.4], "P89": [0.33, 2.47, -2.11], "O111": [-0.74, 2.8, 1.36], "O113": [2.91, -1.33, 1.16], "In81": [-1.29, 1.01, -3.49], "Al188": [-1.76, -1.14, 3.14], "O112": [1.25, -3.77, 0.71], "In99": [-0.78, 3.96, -0.41], "P91": [0.08, -3.38, -2.34], "H114": [-3.46, 1.93, 0.61], "In102": [-4.26, 0.86, -0.49], "Al202": [-0.92, 3.71, 2.85], "O162": [-1.82, -4.38, 1.42], "Al143": [-0.21, -5.11, 1.29]}}, "other_routes_in_r²SCAN": ["Its top lies 0.24 eV over the given one's.", "Its top lies 0.33 eV over the given one's."], "run_times": ["r²SCAN relaxation in our DFT code (262 atoms): 101 s on 16 vCPUs (AMD EPYC).", "r²SCAN single point with a search for lower states in our DFT code, 5 runs (261 to 263 atoms): 168 to 559 s each on 16 vCPUs (AMD EPYC, Intel Xeon).", "sketches of the reaction's routes from a model of springs: 5 s on 2 vCPUs (AMD EPYC).", "searches for saddles and their ends with a learned potential, and not DFT (263 atoms): 93 s on one shared H100.", "r²SCAN single point in our DFT code, 4 runs (263 atoms): 73 to 85 s each on 16 vCPUs (Intel Xeon).", "r²SCAN relaxation of a reaction's end in our DFT code, 9 runs (261 to 263 atoms): 114 to 398 s each on 16 vCPUs (AMD EPYC, Intel Xeon, Intel Xeon 6975P-C, Intel Xeon Platinum 8488C).", "r²SCAN elastic band in our DFT code, 3 runs (263 atoms): 641 to 1,277 s each on 32 vCPUs (AMD EPYC, Intel Xeon).", "HSE06 relaxation in our DFT code (262 atoms): 233 s on 32 vCPUs (AMD EPYC).", "HSE06 single point with a search for lower states in our DFT code (262 atoms): 54 s on one H200.", "HSE06 relaxation of a reaction's end in our DFT code, 2 runs (261 to 263 atoms): 205 to 237 s each on 32 vCPUs (AMD EPYC, Intel Xeon).", "HSE06 relaxation of a reaction's end in our DFT code (263 atoms): 21 s on one H100.", "HSE06 elastic band in our DFT code (263 atoms): 5,202 s on 32 vCPUs (Intel Xeon).", "HSE06 single point with a search for lower states in our DFT code, 3 runs (263 atoms): 1,143 to 1,525 s each on 32 vCPUs (AMD EPYC, Intel Xeon).", "HSE06 single point with a search for lower states in our DFT code (261 atoms): 45 s on one H100.", "HISS single point with a search for lower states in our DFT code, 3 runs (263 atoms): 1,151 to 2,839 s each on 32 vCPUs (Intel Xeon).", "HISS single point with a search for lower states in our DFT code (262 atoms): 61 s on one H200.", "HISS single point with a search for lower states in our DFT code (261 atoms): 61 s on one H100.", "RPBE single point with a search for lower states in our DFT code, 5 runs (261 to 263 atoms): 143 to 235 s each on 16 vCPUs (AMD EPYC, Intel Xeon).", "r²SCAN+rVV10 single point with a search for lower states in our DFT code, 5 runs (261 to 263 atoms): 190 to 317 s each on 16 vCPUs (AMD EPYC, Intel Xeon).", "r²SCAN displacements of hydrogen in our DFT code, 3 runs (263 atoms): 534 to 586 s each on 16 vCPUs (AMD EPYC, Intel Xeon)."]}